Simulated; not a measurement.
{"formula": "KTlSe", "space_group": "P2_1/m", "property": "band gap", "method": {"name": "HSE06, without phonons or spin–orbit coupling, but for the values that name the coupling", "program": "dft", "known_error": "In our tests on 150 semiconductors to which it gave 1 to 4 eV, HSE06 missed the measured gap by 0.3 eV on average, and was up to about 1 eV too narrow in ionic ones."}, "notes": ["HSE06's band edges were sought on its k-mesh, at points where the ground state's bands lie at or near their edges, and where its own levels pointed to a narrower gap. So a place that symmetry doesn't fix is usually taken from those bands, and is only rough.", "The change that spin–orbit coupling makes to the gap is from HSE06 made self-consistent with it.", "In our tests on 16 gaps under 4 eV, HSE06 with the coupling was 0.2 eV narrower than measured on average, and it can be 1 eV narrower in an ionic crystal.", "Coordinates of k are in the reciprocal axes of the conventional cell."], "structure": {"cell": {"a": 6.293, "b": 4.579, "c": 7.654, "beta": 113.88}, "sites": [["K", "2e", 0.2113, 0.25, 0.4018], ["Tl", "2e", 0.2161, 0.25, 0.9247], ["Se", "2e", 0.6452, 0.25, 0.2698]], "relaxed_in": "r²SCAN+rVV10", "starting_structure": "a calculated one from the Open Quantum Materials Database"}, "values": {"band_gap_eV": 2.0, "gap_type": "indirect", "valence_top_at": "near k = (0.02, 0.2, −0.42)", "conduction_bottom_at": "near k = (0.16, 0, 0.2)", "least_direct_gap_eV": 2.19, "least_direct_gap_at": "near k = (0.15, 0, 0.2)", "band_gap_with_spin_orbit_eV": 1.9, "least_direct_gap_with_spin_orbit_eV": 2.09}, "ground_state": {"method": "r²SCAN+rVV10", "program": "dft", "energy_above_hull_meV_per_atom": 0, "band_gap_eV": 1.69, "band_gap_with_spin_orbit_eV": 1.58, "magnetic_order": "none"}, "run_times": {"this_property": ["HSE06 single point with band energies, 2 runs (6 atoms): 15 s (24 k-points, bands at 5 k-points) and 16 s (48 k-points, bands at 8 k-points) on 16 vCPUs (Intel Xeon).", "HSE06+SOC single point with band energies (6 atoms, 24 k-points, bands at 5 k-points): 44 s on 16 vCPUs (AMD EPYC).", "Together these used 20 vCPU-minutes."]}}